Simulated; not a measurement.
{"formula": "Li8NbO6", "space_group": "P-1", "property": "Bader charges", "method": {"name": "r²SCAN, with Bader's analysis of the density", "program": "our DFT code", "known_error": "In our tests on over 100 crystals, our DFT code's and VASP's mean charges of an element differed by 0.01 e in the median, and by about 0.3 e at most, in perchlorates, where our DFT code's match a calculation with all the electrons."}, "notes": ["Sites are numbered by element in the order of the structure's list, and are given only where an element's atoms differ by 0.05 e or more.", "A Bader charge is not an oxidation state: in a salt it's usually smaller, and in an alloy it also counts how the atoms share the space.", "Our own script averages the atoms' charges, and gives any maximum of the density on a bond between two like atoms of a non-metal or metalloid to those atoms.", "The remaining notes are on the crystal's structure and ground state.", "r²SCAN can choose the wrong magnetic order, or give one to a crystal that really has none."], "caution": "The crystal's structure or ground state is in some doubt; see the notes after the results.", "values": {"mean_charges_e": {"Li": 0.88, "Nb": 2.39, "O": -1.57}, "charges_of_unlike_sites_e": {"O1": -1.53, "O2": -1.59, "O3": -1.59}, "mean_basin_volumes_Å3": {"Li": 2.9, "Nb": 10.5, "O": 16.0}}, "structure": {"cell": {"a": 5.331, "b": 5.453, "c": 5.923, "alpha": 91.2, "beta": 115.75, "gamma": 119.01}, "sites": [["Li", "2i", 0.1286, 0.2356, 0.6372], ["Li", "2i", 0.2632, 0.4962, 0.3672], ["Li", "2i", 0.2994, 0.6317, 0.9748], ["Li", "2i", 0.4115, 0.8973, 0.646], ["Nb", "1a", 0, 0, 0], ["O", "2i", 0.1297, 0.9055, 0.7539], ["O", "2i", 0.1565, 0.7626, 0.2436], ["O", "2i", 0.4812, 0.391, 0.2404]], "relaxed_in": "r²SCAN", "starting_structure": "a calculated one from the Open Quantum Materials Database"}, "ground_state": {"method": "r²SCAN", "program": "our DFT code", "energy_above_hull_meV_per_atom": 57, "magnetic_order": "antiferromagnetic"}, "notes_on_the_results": {"notes": ["The remaining notes are on the crystal's structure and ground state.", "The crystal's relaxation began in space group R-3 with 15 atoms in the primitive cell, and didn't keep that symmetry.", "Without a U, the gap in r²SCAN of a compound with moments on an open d shell can be several times too narrow."]}, "run_times": {"this_property": ["Our DFT code, r²SCAN single point with Bader charges (30 atoms, 200 k-points, spin-polarised): 53 s on 16 vCPUs (AMD EPYC)."]}}